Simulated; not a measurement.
{"formula": "Sc3Rh2Ge4", "space_group": "C2/m", "property": "plasma frequency and Fermi velocity", "method": {"name": "r²SCAN", "program": "The DFT code and BoltzTraP2 26.3.1", "known_error": "In our tests on 28 metals, its plasma frequencies missed the measured ones by 13% in the median and were mostly too high, most of all in the magnets Fe and FeSn, at 1.7 and 2.6 times the measured."}, "notes": ["BoltzTraP2 interpolated the bands from 1014 irreducible k-points. The sums over the Fermi surface are at 300 K, without spin–orbit coupling. The plasma frequency is Drude's, unscreened. All electrons are taken to have one mean free path λ, which isn't calculated. Correlations that make electrons heavier are left out."], "structure": {"cell": {"a": 10.356, "b": 4.152, "c": 7.855, "beta": 111.11}, "sites": [["Sc", "2a", 0, 0, 0], ["Sc", "4i", 0.3701, 0, 0.309], ["Rh", "4i", 0.3172, 0, 0.6382], ["Ge", "4i", 0.0774, 0, 0.3958], ["Ge", "4i", 0.2891, 0, 0.9317]], "relaxed_in": "r²SCAN", "starting_structure": "a calculated one from the Alexandria database"}, "values": {"plasma_frequency_eV": 2.82, "rms_fermi_velocity_1e5_m_per_s": 2.99, "resistivity_times_mean_free_path_1e-16_ohm_m2": 21.1, "lowest_plasma_frequency_eV": 1.93, "highest_plasma_frequency_eV": 3.32, "resistivity_times_mean_free_path_along_best_axis_1e-16_ohm_m2": 15.5, "resistivity_times_mean_free_path_along_worst_axis_1e-16_ohm_m2": 40.9}, "ground_state": {"method": "r²SCAN", "program": "dft", "energy_above_hull_meV_per_atom": 41, "magnetic_order": "none"}, "notes_on_the_results": {"notes": ["The plasma frequency is 3.32 eV along b, 3.00 at 18° from a and 1.93 at 18° from the normal to the ab plane, with a root mean square of 2.82. On their own k-mesh, these sums have 0.60 states per eV and atom at the Fermi level.", "The resistivity times λ is 15.5 × 10⁻¹⁶ Ω m² along b, 18.8 at 14° from a and 40.9 at 14° from the normal to the ab plane, with a harmonic mean of 21.1."]}, "run_times": {"this_property": ["r²SCAN single point with band energies, 5 runs (9 atoms, 288 k-points): from 9 s (bands at 134 k-points) to 24 s (bands at 320 k-points) on 16 vCPUs (AMD EPYC), summing to 88 s.", "BoltzTraP2, band interpolation and Boltzmann transport, 3 runs (9 atoms, 5 bands): from 3 s (134 irreducible k-points) to 6 s (1,014 irreducible k-points) on 4 vCPUs (AMD EPYC), summing to 13 s.", "Together these used 24 vCPU-minutes."]}}